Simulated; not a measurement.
{"formula": "RbMgAuSe2", "space_group": "Cmme", "property": "refractive index and optical absorption", "method": {"name": "r²SCAN+rVV10 by independent particles, moved to HSE06's gap, without excitons, local fields, phonons or spin–orbit coupling", "program": "dft", "known_error": "In our tests on 54 crystals with direct gaps over 1.2 eV, it missed the refractive index measured below the gap by 3% on average, while Abbe numbers were about a quarter too high, and absorption near the edge was often only half the measured."}, "notes": ["If p, d or f levels of Au form a band edge, spin–orbit coupling mixes them, which can brighten a weak or forbidden transition, though not one that parity forbids, and can shrink the spread between polarisations.", "The onsets share the error of HSE06's gap. In our tests on 150 semiconductors to which it gave 1 to 4 eV, HSE06 missed the measured gap by 0.3 eV on average, and was up to about 1 eV too narrow in ionic ones.", "Coordinates of k are in the reciprocal axes of the conventional cell.", "The remaining notes are on the crystal's structure and ground state.", "The gap in r²SCAN+rVV10 is typically 20 to 30% too narrow, by our tests.", "With spin–orbit coupling a gap in r²SCAN+rVV10 is usually too narrow, so it needn't be nearer the real one than the gap without."], "caution": "Some of these results are doubtful; see the notes after them.", "structure": {"cell": {"a": 6.44, "b": 14.193, "c": 6.039}, "sites": [["Rb", "4g", 0, 0.25, 0.2835], ["Mg", "4a", 0.25, 0, 0], ["Au", "4d", 0, 0, 0.5], ["Se", "8m", 0, 0.1158, 0.7975]], "relaxed_in": "r²SCAN+rVV10", "starting_structure": "a calculated one from the Alexandria database"}, "values": {"refractive_index_at_long_wavelengths": 2.27, "electronic_permittivity": 5.16, "refractive_index_at_589_nm": 2.4, "refractive_index_at_589_nm_by_polarisation": {"along a": 2.39, "along b": 2.38, "along c": 2.44}, "birefringence_at_long_wavelengths": 0.068, "birefringence_at_589_nm": 0.062, "abbe_number": 12, "onset_of_direct_absorption_at_1_per_μm_eV": 3.13, "onset_above_band_gap_eV": 0.21, "onset_of_direct_absorption_at_10_per_μm_eV": 3.75, "direct_absorption_at_589_nm_per_μm": 0, "efficiency_of_an_ideal_solar_cell_0.5_μm_thick_by_direct_absorption_percent": 3.6}, "ground_state": {"method": "r²SCAN+rVV10", "program": "dft", "energy_above_hull_meV_per_atom": 0, "magnetic_order": "none"}, "notes_on_the_results": {"notes": ["Every transition is moved up by 0.50 eV, which makes the least direct gap 2.95 eV, as in HSE06. The band gap in HSE06 is 2.92 eV, and without phonons nothing is absorbed between the two.", "The transition across r²SCAN+rVV10's least direct gap, at a point near k = (0, 0, 0.09), is weak: its Kane energy 2|p|²/m is 0.18 eV, as a mean over polarisations (0.00 along a, 0.55 along b and 0.00 along c). The first transition at that point whose mean Kane energy is 1 eV or more lies 0.83 eV higher.", "Some polarisation reaches 1 per μm at 3.01 eV, and at 3.25 eV all of them do, a spread of 0.24 eV. By axis, it is first reached at 3.25 eV along a, 3.17 eV along b and 3.01 eV along c.", "Up to 10 eV, the mean ε₂, smoothed by 0.1 eV, has peaks of 7.2 at 4.7 eV and 8.5 at 5.9 eV.", "Sunlight (AM1.5G) offers 2.3 mA/cm² above the band gap of 2.92 eV, of which a film 500 nm thick on a mirror, with no reflection at its front, absorbs 1.5. With only the radiative loss of a perfect absorber with that gap, a film's efficiency would be 3.6%.", "Spin–orbit coupling, which is left out, narrows the least direct gap by 0.16 eV, and may move the onsets by as much."]}, "run_times": {"this_property": ["HSE06 single point with band energies (10 atoms, 36 k-points, bands at 4 k-points): 23 s on 16 vCPUs (Intel Xeon).", "r²SCAN+rVV10 single point with independent-particle optics (10 atoms, 64 k-points, 32-point k-mesh for the optics, 120 bands, k·p interpolation between the k-points): 82 s on 4 vCPUs (Intel Xeon).", "r²SCAN+rVV10 single point with independent-particle optics (10 atoms, 64 k-points, 1 k-point for the optics, 19 empty bands): 32 s on 4 vCPUs (Intel Xeon).", "Together these used 14 vCPU-minutes."]}}